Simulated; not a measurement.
{"formula": "Cu2C5NH4SBr", "space_group": "Pc", "property": "band gap", "method": {"name": "HSE06, without phonons or spin–orbit coupling, but for the values that name the coupling", "program": "dft", "known_error": "In our tests on 80 compounds of Cu or Ag, HSE06 missed the measured gap by 0.35 eV on average, and was usually too narrow."}, "notes": ["HSE06's band edges were sought on its k-mesh, at points where the ground state's bands lie at or near their edges, and where its own levels pointed to a narrower gap. So a place that symmetry doesn't fix is usually taken from those bands, and is only rough.", "Coordinates of k are in the reciprocal axes of the conventional cell.", "The remaining notes are on the crystal's structure and ground state.", "r²SCAN binds monovalent Cu in halides too weakly against divalent Cu and the metal, by 0.3 to 0.5 eV for each Cu atom in our tests against measurement. So it makes the real CuCl, CuBr and CuI unstable, and halides with less Cu too stable."], "structure": {"cell": {"a": 3.937, "b": 7.891, "c": 11.72, "beta": 94.22}, "sites": [["N", "2a", 0, 0.2384, 0], ["H", "2a", 0.173, 0.3768, 0.3935], ["H", "2a", 0.2015, 0.315, 0.8509], ["H", "2a", 0.7372, 0.4905, 0.2074], ["H", "2a", 0.7903, 0.1913, 0.1537], ["Cu", "2a", 0.0133, 0.0076, 0.4692], ["Cu", "2a", 0.4612, 0.1301, 0.6661], ["C", "2a", 0.084, 0.4689, 0.453], ["C", "2a", 0.1012, 0.3596, 0.9293], ["C", "2a", 0.8431, 0.4577, 0.1276], ["C", "2a", 0.8717, 0.2898, 0.0976], ["C", "2a", 0.9552, 0.417, 0.5552], ["S", "2a", 0.946, 0.2024, 0.5991], ["Br", "2a", 0.4595, 0.0547, 0.328]], "relaxed_in": "r²SCAN", "starting_structure": "a measured one from the Crystallography Open Database"}, "values": {"band_gap_eV": 2.62, "gap_type": "indirect", "valence_top_at": "Γ", "conduction_bottom_at": "zone-boundary point k = (0.5, 0.5, 0)", "least_direct_gap_eV": 3.06, "least_direct_gap_at": "near k = (0, 0.29, 0)", "band_gap_with_spin_orbit_eV": 2.61}, "ground_state": {"method": "r²SCAN", "program": "dft", "energy_above_hull_meV_per_atom": 233, "band_gap_eV": 1.64, "magnetic_order": "none"}, "notes_on_the_results": {"notes": ["The gap with spin–orbit coupling is HSE06's, less the 0.01 eV that the coupling takes from the gap in r²SCAN on this structure."]}, "run_times": {"this_property": ["HSE06 single point with band energies (28 atoms, 30 k-points, bands at 8 k-points): 62 s on 16 vCPUs (AMD EPYC).", "r²SCAN+SOC single point with band energies (28 atoms, 24 k-points, with a search for the band edges over many further k-points): 1.9 min on 16 vCPUs (AMD EPYC).", "Together these used 47 vCPU-minutes.", "Of these, the runs added for a study of the band edges with spin–orbit coupling (methods run: r²SCAN+SOC) used 30 vCPU-minutes.", "A calculation may also rest on runs that weren't added for it."]}}